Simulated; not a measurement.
{"formula": "SbO(AsO4)", "space_group": "P2_12_12_1", "property": "point defect", "of": {"defect": "N on O's site", "site": ["O", "4a", 0.1869, 0.0201, 0.8061]}, "method": {"name": "r²SCAN supercell at one k-point, searched from several starting structures in PBEsol, corrected for its size, and set against HSE06's band edges", "program": "VASP 6.6.1, with our DFT code for the band edges and the permittivity, and pydefect 0.10.1 for the correction", "known_error": "Twenty-four acceptors' levels were 0.26 eV from measured ones on average, and mostly too deep; formation energies were 0.5 eV off for Schottky and Frenkel pairs, nearly all in halides, and a like calculation of neutral oxygen vacancies was 0.8 eV off."}, "notes": ["Charges from +1 to −1 were calculated, in a supercell of 56 atoms whose images lie 9.8 Å apart. There, at one mean-value k-point, away from Γ, VASP relaxed eleven defect structures with PBEsol, and then, with r²SCAN, the best at each charge that the defect held. A relaxation stops, often at its first step in the second functional, once it is predicted to gain under 4 meV more in the first or 8 meV in the second, and that gain is counted. One that runs out of steps may have up to 50 meV left. The size correction (after Kumagai and Oba) uses a static permittivity of 6.5 to 8.4 by axis. Of three sites it is on the one that is lowest at a charge of −1, by 0.03 and 0.65 eV in PBEsol. Its other charges were started only there, and on another site its levels may differ. Of the five sites that O has, only three were calculated.", "N₂ and O₂ are taken as no richer than at 1000 K and 1 bar, and all else is at 0 K.", "The remaining notes are on the crystal's structure and ground state.", "The gap in r²SCAN is typically 20 to 30% too narrow, by our tests."], "caution": "Some of these results are doubtful; see the notes after them.", "values": {"host_band_gap_eV": 3.97, "stable_charges": [0, -1], "further_charges_may_be_stable": true, "transition_levels": [{"charges": "0/-1", "above_valence_band_eV": 2.71, "below_conduction_band_eV": 1.26}], "formation_energy_with_fermi_level_at_valence_band_top_eV": {"0": 4.01, "-1": 6.72}, "formation_energy_with_fermi_level_in_mid_gap_eV": 4.01, "growth_for_these_energies": {"favours_the_defect": "most", "chemical_potentials_from_elements_at_0_K_eV": {"N": -1.03, "O": -1.38}, "in_equilibrium_with": ["N₂ gas at 1000 K and 1 bar", "solid As₂O₃ from the Materials Project", "solid SbO₂ from the Materials Project"]}, "unpaired_electrons": {"0": 1, "-1": 0}, "capture_of_a_carrier": {"charge_before": -1, "captures": "hole", "zero_phonon_line_eV": 2.71, "relaxation_energy_eV": 1.1, "mean_phonon_energy_meV": 68, "huang_rhys_factor": 16.3, "classical_barrier_to_nonradiative_capture_eV": 0.58, "emission_peak_if_radiative_eV": 1.61, "emission_width_at_300_K_eV": 0.69}}, "structure": {"cell": {"a": 4.923, "b": 8.789, "c": 9.215}, "sites": [["Sb", "4a", 0.1171, 0.152, 0.3972], ["As", "4a", 0.1069, 0.5291, 0.7879], ["O", "4a", 0.0503, 0.5011, 0.9675], ["O", "4a", 0.0797, 0.8243, 0.0283], ["O", "4a", 0.1778, 0.6123, 0.2454], ["O", "4a", 0.1869, 0.0201, 0.8061], ["O", "4a", 0.2226, 0.706, 0.7494]], "relaxed_in": "r²SCAN", "starting_structure": "a calculated one from the Materials Project"}, "ground_state": {"method": "r²SCAN", "program": "our DFT code", "energy_above_hull_meV_per_atom": 0, "magnetic_order": "none"}, "notes_on_the_results": {"notes": ["Aligned by the mean electrostatic potential, HSE06's valence-band top lies 0.89 eV below r²SCAN's, and its conduction-band bottom 0.34 eV above r²SCAN's, whose gap is 2.74 eV with the supercell's settings. These values leave out spin–orbit coupling, which hardly changes the ground state's gap. Unless it is said below, a deep level stays put while those edges move, so its depth changes by that edge's shift.", "At a charge of −1, it has 1 As at 1.69 Å and 1 Sb at 1.94 Å, where O had 1 As at 1.69 Å and 1 Sb at 1.98 Å. At a charge of 0, with one unpaired electron and 83% of the atoms' spin on one N, it has 1 As at 1.79 Å and 1 Sb at 2.06 Å, where O had 1 As at 1.69 Å and 1 Sb at 1.98 Å. At a charge of +1, it has 1 As at 1.81 Å and 1 Sb at 2.07 Å, where O had 1 As at 1.69 Å and 1 Sb at 1.98 Å.", "At a charge of −1 the defect can capture a hole from the valence-band top, which frees 2.71 eV. The atoms then move, by 2.9 amu^½ Å in mass-weighted distance, and give 1.10 eV to phonons, so the emission peaks at 1.61 eV. Of that relaxation, 0.37 eV is the correction for the cell's size, mostly for the ions' polarisation beyond it. The motion and its forces are only those within the cell. By the forces that set off that motion, the phonons' mean energy is 68 meV, and so the Huang–Rhys factor is 16. That makes the band 0.64 eV wide at half its height in the cold, and 0.69 eV at 300 K. The two states' parabolas cross 0.58 eV up, which is the classical barrier to capture without light. Any error in HSE06's gap passes into these energies. Stiff modes rule the phonons' mean energy, so the Huang–Rhys factor is a lower bound. The hole is taken from its band's edge, though by this method it first traps itself in this crystal, by 0.86 eV, which would lower the zero-phonon line by as much. In our tests in GaN, this method's emission peaks were 0.15 to 0.9 eV too low.", "At a charge of +1, but for the move of the valence-band top to HSE06's, holes are bound hardly more deeply than in the perfect crystal, if at all, and may lie on the host. So that charge isn't counted. Whether a charge more positive than 0 is stable isn't known, since that turns on an energy that this method can't give.", "These numbers aren't settled, and are only for information. With the Fermi level at the valence-band top, the formation energy came out at 3.85 eV at a charge of +1. Counted from the valence-band top, the runs put the level (+1/0) at 0.16 eV.", "Only the nearest neighbours are listed, so longer bonds may be left out. HSE06 often makes so wide a gap too narrow, by a few tenths of an eV or, in the widest, by over 2 eV, so levels may lie further from one edge or both than is given, and one just inside the true gap may be missed. The edges' error also passes into the formation energies of charged states, and of those with a shallow or localised carrier.", "The remaining notes are on the crystal's structure and ground state.", "Only estimates put some other structures of this formula higher, so one may still be lower. They rest partly on a stored DFT result in our DFT code's r²SCAN+rVV10, shifted by a fit to the scale of our DFT code's r²SCAN, and partly on a structure that a learned potential relaxed, and DFT didn't."]}, "run_times": {"this_property": ["Our DFT code, r²SCAN single point (28 atoms, 24 k-points): 16 s on 4 vCPUs (AMD EPYC).", "Our DFT code, HSE06 single point with band energies (28 atoms, 45 k-points, bands at 1 k-point): 3.5 min on 16 vCPUs (AMD EPYC).", "Our DFT code, r²SCAN single point with band energies (28 atoms, 54 k-points, bands at 4 k-points): 37 s on 4 vCPUs (AMD EPYC).", "Our DFT code, r²SCAN DFPT Γ-point phonons, permittivity and Born charges with their ground state (28 atoms, 54 k-points, further k-points of its own for the field's response): 2.5 min on 16 vCPUs (AMD EPYC).", "pydefect, finite-size charge corrections, 11 runs: 2 to 3 s each on 4 vCPUs (AMD EPYC), summing to 32 s.", "Its runs, timed or not, include those on the perfect crystal, and any on an element, but not those behind its hull of competing phases."]}}